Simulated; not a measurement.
{"formula": "Y2FePtC", "space_group": "P4/mmm", "property": "orbital make-up of the electronic states", "method": {"name": "r²SCAN, with Löwdin's projections of the states", "program": "our DFT code", "known_error": "In our tests on 61 crystals, our DFT code and VASP agreed within 0.05 eV on a centre and 1 point on a share nine times in ten, but another choice of orbitals often changes a share by 10 to 60% of itself, and typically moves a centre by 0.1 eV, or by 0.3 for an early metal's d and 0.7 for a metal's p."}, "notes": ["Our DFT code projects the states on free atoms' orbitals, made orthogonal by Löwdin's method, and our own script averages over energy, so counts and shares are approximate.", "A shell's centre is the mean energy of the middle 80% of its filled states, over all its element's atoms, and its marks are the means around their 10% and 90% points. Its count includes its share of the bonds, so a formally empty shell has one too.", "Energies are from the Fermi level, and states are counted down to −12 eV, or −17 for Y 4d and C 2p. A shell may have gaps between its marks, so its centre is a mean and needn't be a level. Weight in a distant band can pull a mark far out, and the centre too.", "Densities of states are of both spins, and are converged to about 5%, except beside narrow peaks and in dips. Those at the Fermi level are averaged over about 0.1 eV, so beside a steep edge they take in its tail.", "The rest of the states lies in shells that aren't named, such as most elements' outer s, or in no orbital, as between the atoms. Most metals' empty p shells aren't projected on, so their neighbours' counts and shares take in part of that weight.", "The d shell of Y is wide enough to take in part of the neighbours' states, so its weight in the filled states and at the Fermi level can be too high.", "These states are calculated without spin–orbit coupling, which would split Pt 5d.", "The remaining notes are on the crystal's structure and ground state.", "r²SCAN puts the magnetic metals Cr, Fe and Co too low in energy beside many of their compounds, so one that has been made can seem unstable, most of all where that element is among its competing phases.", "r²SCAN can give a metal moments that are too large, or that the real one lacks, and can choose the wrong order."], "structure": {"cell": {"a": 4.935, "c": 3.685}, "sites": [["Y", "2e", 0, 0.5, 0.5], ["Fe", "1a", 0, 0, 0], ["Pt", "1c", 0.5, 0.5, 0], ["C", "1b", 0, 0, 0.5]], "relaxed_in": "r²SCAN", "starting_structure": "a calculated one from the Alexandria database"}, "values": {"filled_shells": {"Y 4d": {"electrons_per_atom": 2.0, "centre_eV": -2.53, "lower_mark_eV": -6.1, "upper_mark_eV": -0.3}, "Fe 3d": {"electrons_per_atom": 6.7, "centre_eV": -2.21, "lower_mark_eV": -4.4, "upper_mark_eV": -0.5}, "Pt 5d": {"electrons_per_atom": 9.1, "centre_eV": -3.01, "lower_mark_eV": -3.6, "upper_mark_eV": -2.0}, "C 2p": {"electrons_per_atom": 3.5, "centre_eV": -2.93, "lower_mark_eV": -4.9, "upper_mark_eV": -1.0}}, "states_at_the_fermi_level_per_eV_per_atom": 0.5, "mean_states_per_eV_per_atom_in_ranges_from_the_fermi_level": {"−1.5 to 0 eV": 0.67, "−0.3 to 0 eV": 0.54, "0 to 0.3 eV": 0.36, "0 to 1.5 eV": 0.46}, "shares_at_the_fermi_level_percent": {"Y 4d": 47, "Fe 3d": 20, "C 2p": 7, "Pt 5d": 7, "the rest": 19}, "states_at_the_fermi_level_per_eV_per_atom_of_its_element": {"Y 4d": 0.59, "Fe 3d": 0.49, "Pt 5d": 0.17, "C 2p": 0.18}}, "ground_state": {"method": "r²SCAN", "program": "our DFT code", "energy_above_hull_meV_per_atom": 62, "magnetic_order": "antiferromagnetic"}, "notes_on_the_results": {"notes": ["Within 1.5 eV of the Fermi level the density of states, per eV and atom and averaged over about 0.1 eV, is highest (1.18) at −0.55 eV. It stays above half of that from −0.72 to −0.38 eV. Within 1.5 eV of the Fermi level it is lowest (0.31) at +0.25 eV."]}, "run_times": {"this_property": ["Our DFT code, r²SCAN single point with density of states (10 atoms, 245 k-points, 1,521-point k-mesh for the density of states, spin-polarised): 18 s on 16 vCPUs (AMD EPYC)."]}}